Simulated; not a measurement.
{"formula": "C12H16O2", "space_group": "P-1", "property": "effective masses", "method": {"name": "r²SCAN+rVV10 without spin–orbit coupling or phonons, as the bare bands' conductivity masses, averaged over each edge's carriers at 300 K", "program": "The DFT code and BoltzTraP2 26.3.1"}, "notes": ["A carrier's mass is the harmonic mean over directions.", "The distance to the next band is the least at one k-point, among the states within 0.1 eV of the edge.", "A density-of-states mass gives the effective density of states at 300 K, and can lie under the conductivity mass where a band isn't parabolic.", "Coordinates of k are in the reciprocal axes of the conventional cell.", "The remaining notes are on the crystal's structure and ground state.", "In a crystal of molecules, the gap in r²SCAN+rVV10 was typically 35 to 45% narrower than by G₀W₀ in our tests."], "structure": {"cell": {"a": 6.262, "b": 6.733, "c": 12.61, "alpha": 74.24, "beta": 77.62, "gamma": 68.33}, "sites": [["C", "2i", 0.0168, 0.2092, 0.0764], ["C", "2i", 0.0295, 0.7177, 0.6675], ["C", "2i", 0.0409, 0.5523, 0.7806], ["C", "2i", 0.0892, 0.8732, 0.7201], ["C", "2i", 0.1208, 0.9452, 0.2454], ["C", "2i", 0.1421, 0.6906, 0.8269], ["C", "2i", 0.1939, 0.1983, 0.3834], ["C", "2i", 0.1984, 0.3316, 0.7582], ["C", "2i", 0.2169, 0.0195, 0.1266], ["C", "2i", 0.2404, 0.599, 0.5909], ["C", "2i", 0.2721, 0.3566, 0.6343], ["C", "2i", 0.3909, 0.5831, 0.8503], ["H", "2i", 0.0742, 0.3289, 0.0108], ["H", "2i", 0.0815, 0.8537, 0.9603], ["H", "2i", 0.1234, 0.4605, 0.1721], ["H", "2i", 0.1894, 0.0707, 0.4584], ["H", "2i", 0.148, 0.3123, 0.6036], ["H", "2i", 0.2201, 0.3329, 0.406], ["H", "2i", 0.2115, 0.6567, 0.5038], ["H", "2i", 0.2256, 0.937, 0.6716], ["H", "2i", 0.2908, 0.8846, 0.0833], ["H", "2i", 0.3441, 0.1311, 0.3254], ["H", "2i", 0.3629, 0.0692, 0.1307], ["H", "2i", 0.3959, 0.629, 0.5987], ["H", "2i", 0.4029, 0.4534, 0.9256], ["H", "2i", 0.4454, 0.2449, 0.615], ["H", "2i", 0.4515, 0.7055, 0.8646], ["H", "2i", 0.5073, 0.5095, 0.7831], ["O", "2i", 0.202, 0.7685, 0.3058], ["O", "2i", 0.2514, 0.1619, 0.8272]], "relaxed_in": "r²SCAN+rVV10", "starting_structure": "a measured one from the Crystallography Open Database"}, "values": {"electron_mass_mₑ": 3.5, "electron_masses_by_direction_mₑ": {"at 2° from b": 1.8, "at 3° from the normal to the bc plane": 4.2, "at 5° from the normal to the ab plane": 19}, "electron_density_of_states_mass_mₑ": 3.7, "effective_density_of_conduction_states_at_300_K_per_cm3": 1.8e+20, "conduction_bottom_at": "zone-boundary point k = (0.5, 0, 0)", "distance_to_the_next_conduction_band_eV": 0.04, "hole_mass_mₑ": 14, "hole_masses_by_direction_mₑ": {"at 16° from the normal to the ac plane": 10, "at 9° from [1−1−1]": 13, "at 5° from a": 33}, "hole_density_of_states_mass_mₑ": 9.1, "effective_density_of_valence_states_at_300_K_per_cm3": 6.9e+20, "valence_top_at": "zone-boundary point k = (0, 0, 0.5)", "distance_to_the_next_valence_band_eV": 0.01}, "ground_state": {"method": "r²SCAN+rVV10", "program": "dft", "energy_above_hull_meV_per_atom": 152, "magnetic_order": "none"}, "notes_on_the_results": {"notes": ["The remaining notes are on the crystal's structure and ground state.", "Its volume ends 6% smaller than in the measured structure from which it began. The calculation leaves out thermal and zero-point expansion."], "on_the_method": {"known_error": "We have no test on crystals of molecules or on bands as narrow as its electrons' and holes', whose masses depend strongly on the functional, and whose real carriers often hop as small polarons."}}, "run_times": {"this_property": ["r²SCAN+rVV10 single point with band energies, 4 runs (60 atoms, 24 k-points): from 21 s (bands at 64 k-points) to 35 s (bands at 320 k-points) on 16 vCPUs (AMD EPYC), summing to 2.0 min.", "BoltzTraP2, band interpolation and Boltzmann transport (60 atoms, 7 bands, 319 irreducible k-points): 3 s on 4 vCPUs (AMD EPYC).", "Together these used 32 vCPU-minutes."]}}